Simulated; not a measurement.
{"formula": "NbW2Mo", "space_group": "F-43m", "property": "Bader charges", "method": {"name": "r²SCAN, with Bader's analysis of the density", "program": "our DFT code", "known_error": "In our tests on over 100 crystals, our DFT code's and VASP's mean charges of an element differed by 0.01 e in the median, and by about 0.3 e at most, in perchlorates, where our DFT code's match a calculation with all the electrons."}, "notes": ["Sites are numbered by element in the order of the structure's list, and are given only where an element's atoms differ by 0.05 e or more.", "A Bader charge is not an oxidation state: in a salt it's usually smaller, and in an alloy it also counts how the atoms share the space.", "Our own script averages the atoms' charges, and gives any maximum of the density on a bond between two like atoms of a non-metal or metalloid to those atoms.", "Electrons between the atoms, as in an electride, count as an atom's unless the density has a maximum there.", "The values leave out spin–orbit coupling."], "structure": {"cell": {"a": 6.382}, "sites": [["Nb", "4a", 0, 0, 0], ["W", "4b", 0.5, 0.5, 0.5], ["W", "4c", 0.25, 0.25, 0.25], ["Mo", "4d", 0.75, 0.75, 0.75]], "relaxed_in": "r²SCAN", "starting_structure": "a calculated one from the Open Quantum Materials Database"}, "values": {"mean_charges_e": {"Nb": 0.78, "W": -0.35, "Mo": -0.09}, "charges_of_unlike_sites_e": {"W1": -0.24, "W2": -0.46}, "mean_basin_volumes_Å3": {"Nb": 13.7, "W": 17.7, "Mo": 15.9}}, "ground_state": {"method": "r²SCAN", "program": "our DFT code", "energy_above_hull_meV_per_atom": 2, "magnetic_order": "none"}, "run_times": {"this_property": ["Our DFT code, r²SCAN single point with Bader charges (4 atoms, 15×15×15 k-mesh): 18 s on 4 vCPUs (AMD EPYC)."]}}